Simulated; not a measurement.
{"formula": "BaFeOsO6", "space_group": "P312", "property": "band gap", "method": {"name": "HSE06, without phonons or spin–orbit coupling", "program": "dft", "known_error": "In our tests on 44 magnetic insulators of 3d metals, HSE06 missed the measured gap, mostly an edge of absorption, by 0.7 eV on average, and was usually too wide."}, "notes": ["Whether the gap is direct is judged in the zone of the magnetic cell, which is twice as large as the crystal's primitive cell and folds its bands.", "HSE06 with spin–orbit coupling isn't set up here for magnets.", "Spin–orbit coupling, which is left out, may change this gap.", "An atomic sphere holds only a third to three quarters of a 4d or 5d ion's spin.", "The remaining notes are on the crystal's structure and ground state.", "The magnetic orders were compared without spin–orbit coupling, which is strong on Os, and can change which is lowest.", "r²SCAN+U can choose the wrong magnetic order, or give one to a crystal that really has none."], "caution": "Some of these results are doubtful; see the notes after them.", "structure": {"cell": {"a": 5.267, "c": 5.57}, "sites": [["Ba", "1a", 0, 0, 0], ["Fe", "1d", "1/3", "2/3", 0.5], ["Os", "1f", "2/3", "1/3", 0.5], ["O", "6l", 0.411, 0.017, 0.696]], "relaxed_in": "r²SCAN+U (U = 2.5 eV on Fe)", "starting_structure": "a calculated one from the Alexandria database"}, "values": {"band_gap_eV": 1.18, "gap_type": "direct", "least_direct_gap_eV": 1.18, "band_gap_with_spin_orbit_eV": null, "sizes_of_the_largest_moments_within_atomic_spheres_μB": {"Fe": 4.0, "Os": 0.43}}, "ground_state": {"method": "r²SCAN+U", "program": "dft", "energy_above_hull_meV_per_atom": 38, "band_gap_eV": 0.14, "band_gap_with_spin_orbit_eV": 0.0, "magnetic_order": "antiferromagnetic"}, "notes_on_the_results": {"notes": ["HSE06 can hold up moments and open a false gap in a compound of a 4d or 5d metal that is really a metal, as many ruthenates and molybdates are."]}, "run_times": {"this_property": ["HSE06 single point with band energies, 2 runs (18 atoms, 32 k-points, spin-polarised): 22 s (bands at 1 k-point) and 5.3 min (bands at 20 k-points) on 16 vCPUs."]}}